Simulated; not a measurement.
{"reaction": "Li(NH2) → Li + NH2", "what": "Loss of NH2 from amidolithium as a radical, in the gas", "ligands": {"NH2": "amido"}, "about": "Each species is calculated as one uncharged molecule in vacuum, in its lowest form found, whatever its form in a real solid, liquid or vapour. Molecules are chosen to fill series, and some have never been made.", "series": ["Loss of NH2 from M(NH2) as a radical, in the gas", "Loss of X from LiX as a radical, in the gas"], "method": {"program": "The DFT code, in Gaussian basis sets, with all electrons and scalar relativity (X2C).", "structures": "Shapes, conformers and spins were searched with the learned potential OrbMol-v2. The lowest few of each spin were then relaxed in PBE0-D3(BJ), which also gave the harmonic vibrations. That used x2c-TZVPPall on C and H, and the energies' basis on other atoms.", "energies": "Single points on those structures, each with a search for lower electronic states, in x2c-TZVPPall (quadruple zeta from K on) with added diffuse functions, and with no counterpoise correction. Open shells are unrestricted, and so is a singlet where that lowers it. Each species has the spin that is lowest in ωB97M-V, which is the main method. ωB97M(2) is a double hybrid.", "CCSD(T)": "On restricted Hartree–Fock orbitals, in x2c-TZVPPall, plus MP2's change on going to x2c-QZVPPall with added diffuse functions. Hf to Hg instead have cc-pwCVTZ-PP and cc-pwCVQZ-PP, with core potentials. The valence is correlated, with any shells just under it, and the rest is frozen. It isn't extrapolated to a complete basis.", "thermal_terms": "An ideal gas at 1 bar, of rigid rotors with PBE0-D3(BJ)'s unscaled harmonic vibrations. The entropy of modes under about 100 cm⁻¹ is damped by Grimme's formula. Only one conformer counts, so entropies and free energies of floppy molecules are rough. All the methods share these terms, and the spin–orbit shift.", "charges_and_bond_orders": "Intrinsic charges and spin populations come from the DFT code's own form of intrinsic atomic orbitals, and bond orders are Wiberg–Mayer indices in similar orbitals.", "spin_orbit_coupling": "Only degenerate radicals' first-order lowering is counted, from their PBE0 orbitals, or for a free atom from the DFT code's built-in PBE atom."}, "check_against_measurements": "This reaction counts as unchecked, as the check had too few cases like it. On 36 measured main-group bond enthalpies (nearly all to H, halogens or alkyls, and none of them to Ga or In), ωB97M-V is off by a mean of 10 kJ/mol (3.1%), and passes the marks that were set beforehand.", "check_of_the_search": "Of 139 random reactions that were searched again, with 2.5 times the effort and other random starts, 0 of 263 species and 2 of 32 saddles came out over 4 kJ/mol lower. The largest fall in a barrier was 41 kJ/mol (13%). The reaction enthalpies moved by a mean of 0.1 kJ/mol (0.04%). That leaves out 1 whose repeat hadn't ended.", "products_less_reactants": {"enthalpy_at_298_K_kJ_per_mol": {"ωB97M-V": 309.4, "PBE0-D3(BJ)": 282.5, "r²SCAN-D4": 281.9, "ωB97M(2)": 301.6, "CCSD(T)": 304.1}, "agreement": "The 5 values agree on its sign. They span 27 kJ/mol, or 9% of ωB97M-V's.", "its_parts_kJ_per_mol": {"ωB97M-V electronic energy": 316.3, "spin–orbit shift": 0.0, "PBE0-D3(BJ) zero-point energy": -11.3, "heating to 298 K": 4.4}, "PBE0-D3(BJ)_entropy_at_298_K_J_per_mol_K": 109, "ωB97M-V_Gibbs_energy_at_1_bar_kJ_per_mol": {"298 K": 277, "500 K": 255, "700 K": 233}, "D3(BJ)_dispersion's_part_of_PBE0's_value_kJ_per_mol": 1.7}, "the_broken_bond_in_PBE0-D3(BJ)": {"ligand": "NH2", "distances_Å": {"Li–N": 1.728}, "bond_order": 0.36, "relaxed_force_constant_N_per_m": 198, "ligand's_intrinsic_charge_e": -0.9, "ligand's_Bader_charge_e": -0.91, "electronic_energy_to_part_the_unrelaxed_fragments_kJ_per_mol": 288, "their_relaxation_afterwards_kJ_per_mol": {"the rest": 0, "the ligand": -1}}, "ceilings_on_the_rate": {"method": "A rough ceiling, as no path was searched: the equilibrium constant, times the rate at which the two products would rejoin if every collision of hard spheres 5 Å across did so, and at most kT/h. A barrier to rejoining, a change of spin or the need to line up makes the real rate lower, perhaps by powers of ten. It's the forward rate alone, in the high-pressure limit, so a small molecule at a reactor's pressure can be far slower, and a surface far faster. The rates aren't checked against measurements, and an error of 10 kJ/mol changes one 8-fold at 300 °C. The methods share their entropies, whose error can be tenfold too, and isn't in the spread.", "200 °C": {"log10_of_the_rate_per_s": {"ωB97M-V": -18.2, "PBE0-D3(BJ)": -15.2, "r²SCAN-D4": -15.2, "ωB97M(2)": -17.3, "CCSD(T)": -17.6}, "spread_across_methods_in_powers_of_ten": 3.0, "in_ωB97M-V": {"set_by": "the products' parting", "ΔH_kJ_per_mol": 310, "log10_of_the_prefactor_of_exp(−ΔH/RT)_per_s": 16.0}}, "300 °C": {"log10_of_the_rate_per_s": {"ωB97M-V": -12.3, "PBE0-D3(BJ)": -9.8, "r²SCAN-D4": -9.8, "ωB97M(2)": -11.6, "CCSD(T)": -11.8}, "spread_across_methods_in_powers_of_ten": 2.5, "in_ωB97M-V": {"set_by": "the products' parting", "ΔH_kJ_per_mol": 310, "log10_of_the_prefactor_of_exp(−ΔH/RT)_per_s": 16.0}}, "400 °C": {"log10_of_the_rate_per_s": {"ωB97M-V": -8.1, "PBE0-D3(BJ)": -6.0, "r²SCAN-D4": -6.0, "ωB97M(2)": -7.5, "CCSD(T)": -7.7}, "spread_across_methods_in_powers_of_ten": 2.1, "in_ωB97M-V": {"set_by": "the products' parting", "ΔH_kJ_per_mol": 310, "log10_of_the_prefactor_of_exp(−ΔH/RT)_per_s": 15.9}}}, "species": [{"species": "Li(NH2)", "name": "amidolithium", "formula": "H2LiN", "spin": "singlet", "starts_relaxed": {"by the learned potential": 16, "by DFT, until clearly higher": 3}, "in_PBE0-D3(BJ)": {"bonds_to_the_centre": [{"ligand": "NH2", "count": 1, "distances_Å": {"Li–N": 1.728}, "bond_order": 0.36, "relaxed_force_constant_N_per_m": 198, "ligand's_intrinsic_charge_e": -0.9}], "centre's_charge_e": {"intrinsic": 0.9, "Bader": 0.91}, "dipole_moment_D": 4.85, "highest_filled_level_eV": -4.71, "orbital_gap_eV": 3.76, "zero_point_energy_kJ_per_mol": 61.7, "entropy_at_298_K_J_per_mol_K": 224, "strongest_harmonic_infrared_bands_[cm⁻¹,km/mol]": [[387, 107], [400, 108], [835, 123], [1557, 29], [3533, 2]], "atoms_Å": "Li 0.000 0.000 0.000; N -0.476 0.811 -1.449; H -0.204 0.596 -2.401; H -1.090 1.611 -1.542"}}, {"species": "Li", "name": "lithium atom", "formula": "Li", "spin": "doublet", "⟨S²⟩_in_ωB97M-V": 0.75, "in_PBE0-D3(BJ)": {"centre's_intrinsic_spin_population": 1.0, "dipole_moment_D": 0.0, "highest_filled_level_eV": -3.81, "orbital_gap_eV": 3.04, "zero_point_energy_kJ_per_mol": 0.0, "entropy_at_298_K_J_per_mol_K": 139, "atoms_Å": "Li 0.000 0.000 0.000"}}, {"species": "NH2", "name": "aminyl radical", "formula": "H2N", "smiles": "[NH2]", "spin": "doublet", "⟨S²⟩_in_ωB97M-V": 0.753}], "run_times": ["search over shapes, conformers and spins, with the learned potential OrbMol-v2, 2 runs (3 to 4 atoms): 13 to 15 s each on 4 vCPUs (AMD EPYC).", "PBE0-D3(BJ) relaxations and vibrations, in the DFT code, 3 runs (1 to 4 atoms): 8 to 31 s each on 4 vCPUs (AMD EPYC).", "single points in four functionals, with PBE0's charges and bond orders, in the DFT code, 3 runs (1 to 4 atoms): 13 to 26 s each on 4 vCPUs (AMD EPYC).", "CCSD(T) in a triple-zeta basis, and MP2 in a quadruple-zeta one, in the DFT code, 3 runs (1 to 4 atoms): 5 to 6 s each on 4 vCPUs (AMD EPYC).", "PBE0-D3(BJ) single points of the two unrelaxed fragments, in the DFT code (1 atoms): 6 s on 4 vCPUs (AMD EPYC)."]}